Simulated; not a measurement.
{"material": "amorphous Ba₃₄Ti₇Te₅₉ oxide", "nominal_atomic_percent": {"Ba": 12.78, "O": 62.41, "Te": 22.18, "Ti": 2.63}, "how_its_cells_were_made": "The learned potential PET-MAD-S 1.6 cooled 6 melts of about 100 atoms (starting temperature 3100 to 4200 K) at 69 to 93 K/ps, with its pressure corrected to DFT's, to 45% of their starting temperature, and then to 300 K in a few ps. VASP, in r²SCAN+rVV10 without spin, then relaxed each glass's atoms and volume at 0 K. Springs kept the hot anions from pairing. So fast a quench leaves more disorder than a real glass has, and the composition may really crystallise or unmix.", "cell": "Number 1 of 6. One cell's values scatter about the glass's.", "atoms_in_the_cell": {"Ba": 13, "O": 63, "Te": 22, "Ti": 3}, "structure": {"method": "A learned potential's quench, last relaxed in r²SCAN+rVV10 by our DFT code.", "cubic_cell_side_angstrom": 12.187, "positions_angstrom": {"Ba": [[9.4, 6.96, 10.23], [2.6, 10.3, 7.87], [9.38, 1.09, 7.75], [6.29, 1.48, 5.37], [0.44, 7.61, 5.05], [11.16, 10.33, 12.14], [1.62, 2.27, 6.83], [2.94, 11.2, 3.86], [11.55, 3.32, 10.27], [7.9, 5.99, 6.01], [7.48, 10.36, 10.42], [5.55, 1.39, 1.12], [5.09, 1.55, 9.34]], "O": [[7.74, 8.51, 5.89], [4.35, 2.74, 7.01], [8.96, 2.68, 10.15], [1.4, 7.53, 2.68], [1.05, 0.75, 4.64], [4.19, 11.51, 1.66], [7.83, 0.65, 2.79], [0.77, 8.4, 8.89], [7.21, 8.21, 8.82], [3.56, 2.43, 11.79], [5.7, 6.96, 0.99], [0.11, 8.03, 11.65], [0.61, 11.62, 1.87], [6.98, 2.91, 3.01], [5.12, 10.69, 8.87], [8.76, 11.51, 0.61], [8.17, 8.54, 12.17], [8.48, 4.92, 3.48], [10.87, 5.06, 2.33], [11.86, 5.64, 8.65], [6.85, 0.19, 7.63], [7.18, 2.91, 8.11], [0.9, 5.13, 6.52], [9.57, 0.04, 10.32], [2.44, 0.65, 9.0], [3.16, 4.02, 4.92], [4.6, 11.36, 6.19], [2.27, 2.93, 2.13], [4.96, 6.52, 4.96], [7.08, 4.65, 0.92], [7.0, 0.74, 11.17], [5.97, 4.12, 5.28], [9.39, 5.1, 8.06], [11.92, 0.32, 7.06], [4.24, 1.48, 3.71], [6.1, 5.74, 8.01], [10.77, 8.11, 7.15], [4.73, 8.21, 7.29], [7.96, 7.38, 2.48], [1.64, 6.12, 10.35], [0.87, 3.31, 12.14], [2.82, 7.26, 0.23], [8.96, 2.14, 4.96], [3.78, 11.76, 11.17], [1.19, 10.79, 10.48], [6.21, 3.67, 10.71], [10.1, 7.05, 4.41], [11.27, 3.11, 7.5], [6.66, 6.41, 10.71], [9.46, 10.52, 7.18], [10.72, 5.33, 11.7], [11.31, 0.99, 0.13], [7.08, 10.09, 2.3], [0.8, 10.31, 5.63], [10.21, 9.33, 9.77], [8.22, 11.04, 4.71], [5.62, 9.63, 0.02], [4.75, 3.93, 2.24], [1.88, 3.9, 8.88], [10.48, 0.8, 2.88], [10.58, 7.44, 1.44], [3.84, 8.96, 2.26], [2.97, 8.63, 5.29]], "Te": [[1.68, 7.99, 10.7], [11.01, 4.88, 7.03], [2.03, 0.25, 10.79], [9.19, 9.56, 5.54], [11.9, 11.82, 5.33], [7.71, 4.0, 9.5], [12.1, 1.16, 1.82], [6.62, 4.8, 2.87], [11.74, 6.01, 0.92], [3.89, 10.15, 0.45], [2.57, 3.77, 0.41], [8.63, 11.08, 2.6], [5.69, 5.42, 11.98], [6.05, 10.73, 7.25], [11.28, 9.52, 8.26], [4.79, 8.31, 5.34], [1.62, 5.65, 8.34], [4.44, 4.49, 6.31], [8.98, 2.32, 3.14], [5.63, 7.28, 8.95], [8.8, 1.07, 11.68], [3.12, 7.19, 2.08]], "Ti": [[9.56, 6.47, 2.87], [3.61, 3.08, 3.38], [7.02, 8.4, 1.24]]}}, "density": {"method": "The volume that VASP's r²SCAN+rVV10 gave after the learned potential's quench.", "known_error": "It was 4% from the measured density (root mean square) in 45 oxide glasses and dense films.", "g_per_cm3": 5.27}, "thermal_conductivity": {"method": "Calculated by the harmonic theory of Allen and Feldman, in r²SCAN+rVV10 without spin, by our plane-wave PAW DFT code. That relaxed the cell's atoms again at its volume, to 0.003 eV/Å, and found its force constants by perturbation theory, at 500 eV and Γ. They were interpolated to 4×4×4 wavevectors, with the long-ranged forces of the Born charges. A mode's diffusivity sums its couplings to the others by the heat flux, and we gave that sum's delta function a Gaussian's standard deviation of 0.77 meV, which is four spacings of the lower half of the modes. The modes have Bose–Einstein statistics, and the structure is frozen at every temperature. Anharmonicity, the long free paths of sound waves, any electrons' heat and a film's interfaces are left out.", "known_error": "It usually reads low, and it failed its check on films. For about 55 bulk oxide glasses at room temperature, it gave a median 0.8 of the measured value, and 0.65 to 1.1 for eight in ten. About a quarter of those were measured as diffusivities, which we multiplied by our own heat capacities. For 19 oxide and nitride films the median was 0.8 too, but that range was 0.5 to 1.6, and it predicted the changes between one laboratory's films no better than assuming none. In–Zn and In–Ga–Zn oxides read 0.45 to 0.75, and no oxide of Hf or Zr could be checked. Other temperatures are nearly unchecked, and the cold values can be much lower still, as Si₃N₄'s was at 100 K.", "cautions": ["Some of these results are doubtful; see the notes after them."], "at_300_k_w_per_m_k": 0.433, "along_x_y_and_z_at_300_k_w_per_m_k": [0.407, 0.419, 0.473], "by_temperature_w_per_m_k": {"100 K": 0.29, "150 K": 0.348, "200 K": 0.387, "250 K": 0.414, "300 K": 0.433, "400 K": 0.458, "500 K": 0.471, "600 K": 0.48}, "notes_on_the_results": {"cautions": ["In this cell, some interpolated modes away from Γ are imaginary, and are left out."]}}, "dielectric_response": {"method": "Perturbation theory in r²SCAN+rVV10 by our DFT code, on a shifted 2×2×2 mesh, with the ions' part from the harmonic modes at Γ. One soft mode can dominate that part in a cell.", "known_error": "These weren't themselves checked against measurements. In 356 oxide cells both constants were a median 2% above those of a method in VASP, whose static constant erred by about 25% against measured oxides. That one was 1.6 to 1.8 times too high for five of nine films with much La or Zr, and only 0.4 to 0.6 of the four highest measured constants, those of Nb₂O₅, SrTa₂O₆, LaLuO₃ and a bismuth borate.", "electronic_dielectric_constant": 3.83, "static_dielectric_constant": 20.2, "mean_born_charges_e": {"Ba": 2.82, "O": -2.03, "Te": 3.58, "Ti": 4.16}}, "run_times": ["r²SCAN+rVV10 relaxation, perturbation theory with a field and Allen–Feldman sums in our DFT code (101 atoms): 838 s on 16 vCPUs (AMD EPYC)."]}